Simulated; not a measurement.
{"formula": "Sr2PdAgN", "space_group": "P4/mmm", "property": "magnetic moments under pressure", "method": {"name": "r²SCAN, from cells of slightly less and more volume with the shape and atoms relaxed, at 0 K", "program": "dft", "known_error": "In our tests of r²SCAN on three strongly magnetic metals, the net moment's fall with pressure was within 12% of the measured one in two of them, but three times too small in YFe₂, and in 29 crystals whose d ln m/d ln V was 1 or more, another meta-GGA found no magnetic order in half, and typically differed by a factor of two in the rest."}, "caution": "The crystal's structure or ground state is in some doubt; see the notes after the results.", "values": {"log_moment_slope_with_log_volume": 1.28, "hydrostatic_bulk_modulus_GPa": 59.9}, "structure": {"cell": {"a": 5.309, "c": 3.99}, "sites": [["Sr", "2e", 0, 0.5, 0.5], ["Pd", "1a", 0, 0, 0], ["Ag", "1c", 0.5, 0.5, 0], ["N", "1b", 0, 0, 0.5]], "relaxed_in": "r²SCAN", "starting_structure": "a calculated one from the Alexandria database"}, "ground_state": {"method": "r²SCAN", "program": "dft", "energy_above_hull_meV_per_atom": 105, "magnetic_order": "antiferromagnetic", "kind_of_order_is_decided_in_this_method": false}, "notes_on_the_results": {"notes": ["With 2% less and more volume (steps of 0.02 in ln V), and the shape and atoms relaxed, in the same magnetic order, the pressure changes by +1.25 and −1.15 GPa, which is a bulk modulus of 59.9 GPa. Each 1% of volume changes a by 0.42% and c by 0.17%.", "The integral of the spin density's size, which is 0.13 μB per atom, changes by −2.62% when squeezed and by +2.49% when stretched, so d ln m/d ln V is 1.28.", "The remaining notes are on the crystal's structure and ground state.", "The magnetic order is undecided, since the lowest states are too close to rank with confidence. Only some starts reach its moments, and DFT often gives such a metal moments that the real one lacks, so this one's may not be real."]}, "run_times": {"this_property": ["r²SCAN relaxation in a fixed cell, 5 runs (10 atoms, 400 k-points, spin-polarised): from 11 s to 31 s (both of those: 3 steps) on 16 vCPUs, summing to 1.7 min."]}}